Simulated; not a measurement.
{"formula": "Sr2Si", "space_group": "P6_3/mmc", "property": "electric field gradients and quadrupole couplings", "method": {"name": "r²SCAN", "program": "dft", "known_error": "In our tests on 74 crystals, 83 quadrupole couplings of various elements lay typically 10% from the measured ones, and within 25% four times in five, though small ones can be far off."}, "notes": ["The gradients are for atoms at rest. Vzz is the tensor's principal value of largest size. A coupling is the size of eQVzz/h, for the isotope's tabulated quadrupole moment Q (Stone, IAEA, INDC(NDS)-0833, 2021). A site's number counts its element's sites in the structure's order."], "caution": "Some of these results are doubtful; see the notes after them.", "values": {"sites": {"Sr1": {"Vzz_1e21_V_per_m2": -0.17, "asymmetry": 0.0, "Vzz_axis": "along c (towards a neighbouring Sr)", "isotope": "87Sr", "quadrupole_coupling_size_MHz": 1.26, "highest_NQR_line_MHz": 0.21}, "Sr2": {"Vzz_1e21_V_per_m2": 4.32, "asymmetry": 0.0, "Vzz_axis": "along c", "isotope": "87Sr", "quadrupole_coupling_size_MHz": 31.9, "highest_NQR_line_MHz": 5.31}, "Si": {"Vzz_1e21_V_per_m2": 1.72, "asymmetry": 0.0}}}, "structure": {"cell": {"a": 5.394, "c": 7.541}, "sites": [["Sr", "2a", 0, 0, 0], ["Sr", "2c", "1/3", "2/3", 0.25], ["Si", "2d", "1/3", "2/3", 0.75]], "relaxed_in": "r²SCAN", "starting_structure": "a calculated one from the Materials Project"}, "ground_state": {"method": "r²SCAN", "program": "dft", "energy_above_hull_meV_per_atom": 81, "magnetic_order": "none"}, "notes_on_the_results": {"notes": ["At Si, a coarser mesh of k-points may change the gradient by up to a quarter, or by 0.04 × 10²¹ V/m² where it is small.", "The remaining notes are on the crystal's structure and ground state.", "The crystal lies 81 meV per atom above another structure of this formula, a measured one (COD 1520913) in space group Pnma."]}, "run_times": {"this_property": ["r²SCAN single point with electric field gradients (6 atoms, 2,475 k-points): 7 s on 16 vCPUs (Intel Xeon).", "r²SCAN single point with electric field gradients (6 atoms, 1,296 k-points): 5 s on 4 vCPUs (AMD EPYC).", "Together these used 2.2 vCPU-minutes."]}}